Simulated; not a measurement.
{"formula": "Ti3Ir2Au3", "space_group": "P-62m", "property": "Mössbauer parameters", "of": {"nucleus": "193Ir"}, "method": {"name": "r²SCAN", "program": "dft", "known_error": "These runs use's own PAW data, which differ from the ground state's."}, "notes": ["Spin–orbit coupling is left out, which can move the gradients at and beside Ir and Au. In our tests it moved some heavy elements' by next to nothing, and Bi's in Bi₂Se₃ by over half."], "structure": {"cell": {"a": 7.145, "c": 2.95}, "sites": [["Ti", "3f", 0.4121, 0, 0], ["Ir", "2d", "1/3", "2/3", 0.5], ["Au", "3g", 0.7706, 0, 0.5]], "relaxed_in": "r²SCAN", "starting_structure": "a guess, made by putting other elements into a known structure and scaling its cell"}, "values": {"sites": {"Ir": {"isomer_shift_mm_per_s": 1.61, "quadrupole_splitting_mm_per_s": 0.6, "Vzz_1e21_V_per_m2": 3.91, "asymmetry": 0, "Vzz_axis": "along c"}}}, "ground_state": {"method": "r²SCAN", "program": "dft", "energy_above_hull_meV_per_atom": 24, "magnetic_order": "none"}, "notes_on_the_results": {"notes": ["The parameters are for atoms at rest. Velocities are for the γ ray of 73 keV. The splitting has the sign of eQVzz, for the ground level's tabulated quadrupole moment Q of +751 mb (Stone, IAEA, INDC(NDS)-0833, 2021).", "By Löwdin's projections in the DFT code, Ir's d orbitals hold 8.03 electrons, and dxy + dx²−y² − (dxz + dyz)/2 − dz² is +0.08, with z along the axis of Vzz. These counts move charge from anions to cations, so they compare only between sites with like neighbours, and to about 0.03 electron. A positive imbalance makes Vzz more positive, but uneven p orbitals, which aren't counted, often outweigh it.", "The isomer shift is against Ir metal, from the density at the nucleus by a straight line that is fitted to the measured shifts of 7 sites. So few sites make the known error itself unsure, and five of them are complex ions, which we calculated in salts of our own choice."]}, "run_times": {"this_property": ["r²SCAN single point with electric field gradients (8 atoms, 4,032 k-points): 92 s on 4 vCPUs (Intel Xeon).", "r²SCAN single point with electric field gradients on a coarser k-mesh as a check (8 atoms, 1,782 k-points): 58 s on 4 vCPUs (Intel Xeon).", "r²SCAN single point (8 atoms, 833 k-points): 29 s on 4 vCPUs (AMD EPYC).", "Together these used 12 vCPU-minutes."]}}